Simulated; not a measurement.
{"formula": "Rb3K4O4", "space_group": "Amm2", "property": "relaxed structure and formation energy", "method": {"name": "r²SCAN", "program": "dft", "known_error": "On oxides and halides in our tests, it missed measured formation enthalpies by 0.07 eV per atom and volumes by 1% on average. Its competing phases and elements may have used any of our builds. Put on one zero, their energies agreed within 0.13 meV per atom in nine of ten, but about one magnetic run in fifty ended in another state."}, "notes": ["The hull is built from a list of measured and predicted phases of these elements, in the same method. Most of those were relaxed by a learned potential and then loosely by DFT, which in a few left the potential's cell as it was.", "The states at the Fermi level are averaged over about 0.1 eV.", "A label such as Rb1 counts that element's sites, in the structure's order.", "The formation energy is relative to bcc Rb, bcc K and O₂ molecules.", "Our list of phases has no other structure of this formula, so none was compared.", "r²SCAN can give a metal moments that are too large, or that the real one lacks, and can choose the wrong order."], "caution": "Some of these results are doubtful; see the notes after them.", "values": {"formation_energy_eV_per_atom": -1.03, "energy_above_hull_meV_per_atom": 99, "cohesive_energy_eV_per_atom": 2.58, "band_gap_eV": 0.0, "states_at_fermi_level_per_eV_per_atom": 0.86, "unenhanced_sommerfeld_coefficient_mJ_per_K2_per_mol_of_atoms": 2.02, "density_g_per_cm3": 3.12, "volume_Å3_per_atom": 23.09, "magnetic_order": "ferromagnetic", "kind_of_order_is_decided_in_this_method": false, "net_moment_μB_per_formula_unit": 1.0, "dimensions_of_bonding": 3, "is_polar": true, "nearest_neighbours_Å": {"K–O": 2.61, "Rb–O": 2.71}, "neighbours": {"Rb1": "6 O (2 at 2.71 and 4 at 3.67 Å, the nearest two 95° apart), 2 Rb at 3.38 Å and 3 K (2 at 3.41 and 1 at 3.53 Å) [distorted RbO₆ trigonal prism]", "Rb2": "4 O (2 at 2.80 and 2 at 3.07 Å) [RbO₄ square, angles 81 to 92°]", "K1 and K3": "4 O at 2.61 to 2.86 Å [KO₄, with angles of 99 to 136°]", "K2": "4 O (2 at 2.66 and 2 at 2.79 Å) [KO₄, with angles of 97, 106 and 132°]", "O1": "4 K (2 at 2.61 and 2 at 2.68 Å) and 2 Rb at 2.71 Å", "O2": "4 K (2 at 2.66 and 2 at 2.86 Å) and 4 Rb at 3.07 Å", "O3": "4 K (2 at 2.61, 1 at 2.73 and 1 at 2.79 Å) and 4 Rb (2 at 2.80 and 2 at 3.67 Å)"}, "shortest_distances_of_other_pairs_Å": {"K–K": 3.25}, "lowest_mixture_of_other_formulas": [{"formula": "K2O", "space_group": "Fm-3m", "share_of_atoms": 0.545, "formation_energy_eV_per_atom": -1.167, "structure_is_from": "the Materials Project"}, {"formula": "Rb2O", "space_group": "Fm-3m", "share_of_atoms": 0.273, "formation_energy_eV_per_atom": -1.059, "structure_is_from": "the Materials Project"}, {"formula": "Rb2O2", "space_group": "Immm", "share_of_atoms": 0.182, "formation_energy_eV_per_atom": -1.125, "structure_is_from": "the Materials Project"}], "energy_above_that_mixture_meV_per_atom": 99}, "structure": {"cell": {"a": 10.145, "b": 3.976, "c": 12.594}, "sites": [["Rb", "2a", 0, 0, 0], ["Rb", "4c", 0.3335, 0, -0.0014], ["K", "2a", 0, 0, 0.7196], ["K", "2b", 0.5, 0, 0.7299], ["K", "4c", 0.2448, 0, 0.2738], ["O", "2a", 0, 0, 0.3542], ["O", "2b", 0.5, 0, 0.3706], ["O", "4c", 0.2496, 0, 0.6393]], "relaxed_in": "r²SCAN", "before_relaxation": {"source": "a calculated one from the Alexandria database", "space_group": "Amm2", "cell": {"a": 10.471, "b": 4.025, "c": 13.026}, "sites": [["Rb", "2a", 0, 0, 0], ["Rb", "4c", 0.3374, 0, 0.0222], ["K", "2a", 0, 0, 0.7281], ["K", "2b", 0.5, 0, 0.7568], ["K", "4c", 0.2435, 0, 0.2905], ["O", "2a", 0, 0, 0.3624], ["O", "2b", 0.5, 0, 0.3919], ["O", "4c", 0.2555, 0, 0.6593]]}}, "notes_on_the_results": {"notes": ["DFT reaches this structure both by itself and after a learned potential has taken the relaxation's first steps. No distortion of lower symmetry was looked for, except any that an order of spins or orbitals brings, so the crystal may be unstable against one.", "The magnetic order is undecided, since the lowest states are too close to rank with confidence.", "The crystal's carriers and moments are those of holes in its anions' p bands. A functional without exact exchange spreads such holes too far, and so can a hybrid on the same symmetric structure. A real crystal would probably trap them, on single anions or in bonds between two, and not be a magnetic metal."]}, "run_times": {"relaxation_and_ground_state": ["The learned potential PET-MAD, first guess at the structure, which DFT may not use (11 atoms): 10 s on 4 vCPUs (AMD EPYC).", "r²SCAN single point, 3 runs (11 atoms): from 11 s (192 k-points, light settings) to 17 s (48 k-points, spin-polarised) on 4 vCPUs (AMD EPYC), summing to 42 s.", "r²SCAN single point, 18 runs (spin-polarised): from 9 s (11 atoms, 192 k-points, light settings) to 2.0 min (22 atoms, 96 k-points, light settings) on 16 vCPUs, summing to 9.2 min.", "r²SCAN relaxation, 2 runs (11 atoms, spin-polarised): 11 s (81 k-points, 6 steps) and 31 s (180 k-points, 5 steps) on 16 vCPUs.", "r²SCAN single point with band energies, 2 runs (11 atoms, 432 k-points, spin-polarised): 52 s (bands at 8 k-points) and 57 s (bands at 160 k-points) on 16 vCPUs (Intel Xeon).", "Together these used 3.2 vCPU-hours."]}}